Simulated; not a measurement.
{"formula": "Sr4Si23", "space_group": "Pm-3n", "property": "relaxed structure and formation energy", "method": {"name": "r²SCAN", "program": "dft", "known_error": "On alloys and other crystals with few anions or none in our tests, it missed measured formation enthalpies by 0.05 eV per atom and volumes by 1.5% on average. Its competing phases and elements may have used any of our builds. Put on one zero, their energies agreed within 0.13 meV per atom in nine of ten, but about one magnetic run in fifty ended in another state."}, "notes": ["A learned potential took the relaxation's first steps, and DFT finished it. No distortion of lower symmetry was looked for, except any that an order of spins or orbitals brings, so the crystal may be unstable against one.", "The hull is built from a list of measured and predicted phases of these elements, in the same method. Most of those were relaxed by a learned potential and then loosely by DFT, which in a few left the potential's cell as it was.", "The states at the Fermi level are averaged over about 0.1 eV.", "A label such as Sr1 counts that element's sites, in the structure's order.", "The formation energy is relative to fcc Sr (ferromagnetic in r²SCAN, unlike the real metal; the moments lower that metal by about 8 meV per Sr atom) and diamond Si.", "Our list of phases has no other structure of this formula, so none was compared."], "structure": {"cell": {"a": 10.256}, "sites": [["Sr", "2a", 0, 0, 0], ["Sr", "6c", 0.25, 0, 0.5], ["Si", "6d", 0.25, 0.5, 0], ["Si", "16i", 0.1848, 0.1848, 0.1848], ["Si", "24k", 0, 0.1191, 0.3066]], "relaxed_in": "r²SCAN", "before_relaxation": {"source": "a calculated one from the Alexandria database", "space_group": "Pm-3n", "cell": {"a": 10.296}, "sites": [["Sr", "2a", 0, 0, 0], ["Sr", "6c", 0.25, 0, 0.5], ["Si", "6d", 0.25, 0.5, 0], ["Si", "16i", 0.1846, 0.1846, 0.1846], ["Si", "24k", 0, 0.119, 0.307]]}}, "values": {"formation_energy_eV_per_atom": -0.101, "energy_above_hull_meV_per_atom": 87, "cohesive_energy_eV_per_atom": 4.34, "band_gap_eV": 0.0, "states_at_fermi_level_per_eV_per_atom": 0.43, "unenhanced_sommerfeld_coefficient_mJ_per_K2_per_mol_of_atoms": 1.02, "density_g_per_cm3": 3.07, "volume_Å3_per_atom": 19.98, "magnetic_order": "none", "dimensions_of_bonding": 3, "is_polar": false, "nearest_neighbours_Å": {"Si–Si": 2.32, "Sr–Si": 3.28}, "neighbours": {"Sr1": "20 Si (8 at 3.28 and 12 at 3.37 Å)", "Sr2": "24 Si at 3.46 to 3.95 Å", "Si1": "4 Si at 2.39 Å and 4 Sr at 3.63 Å", "Si2": "4 Si (1 at 2.32 and 3 at 2.37 Å) and 4 Sr (1 at 3.28 and 3 at 3.81 Å) [12 more Si at 3.79 to 3.86 Å]", "Si3": "4 Si (2 at 2.37, 1 at 2.39 and 1 at 2.44 Å) and 4 Sr (1 at 3.37, 2 at 3.46 and 1 at 3.95 Å) [10 more Si at 3.81 to 3.88 Å]"}, "lowest_mixture_of_other_formulas": [{"formula": "Si", "share_of_atoms": 0.556}, {"formula": "SrSi2", "space_group": "P4_132", "share_of_atoms": 0.444, "formation_energy_eV_per_atom": -0.424, "structure_is_from": "the Materials Project"}], "energy_above_that_mixture_meV_per_atom": 87}, "notes_on_the_results": {"notes": ["No moments survive from a start with parallel spins."]}, "run_times": {"relaxation_and_ground_state": ["The learned potential PET-MAD, first guess at the structure, which DFT may not use (54 atoms): 14 s on 4 vCPUs (AMD EPYC).", "r²SCAN single point, 4 runs (54 atoms): from 11 s (32 k-points, light settings) to 26 s (32 k-points, spin-polarised, light settings) on 16 vCPUs (Intel Xeon), summing to 66 s.", "r²SCAN relaxation (54 atoms, 54 k-points, 3 steps): 23 s on 16 vCPUs (Intel Xeon).", "r²SCAN single point with band energies, 2 runs (54 atoms, 54 k-points, bands at 19 k-points): 30 to 31 s each on 16 vCPUs (Intel Xeon).", "Together these used 41 vCPU-minutes."]}}